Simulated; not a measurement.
{"formula": "CsKAgBr3", "space_group": "P2_1/m", "property": "effective masses", "method": {"name": "r²SCAN+rVV10 without spin–orbit coupling or phonons, as the bare bands' conductivity masses, averaged over each edge's carriers at 300 K", "program": "The DFT code and BoltzTraP2 26.3.1", "known_error": "We have no test on bands as narrow as its holes', whose masses depend strongly on the functional, and whose real carriers often hop as small polarons, while in our tests the electrons' masses of 12 semiconductors were 8% off HSE06's."}, "notes": ["A carrier's mass is the harmonic mean over directions.", "The distance to the next band is the least at one k-point, among the states within 0.1 eV of the edge.", "Values are capped at 50 mₑ. A heavier mass is only rough, and the interpolation's noise can make it far too light.", "Coordinates of k are in the reciprocal axes of the conventional cell.", "The remaining notes are on the crystal's structure and ground state.", "r²SCAN+rVV10 puts Cu's and Ag's filled d levels too high, so such a compound's gap is typically 1 to 2 eV too narrow, and can close."], "values": {"electron_mass_mₑ": 0.59, "electron_masses_by_direction_mₑ": {"along b": 0.42, "at 4° from c": 0.61, "at 4° from the normal to the bc plane": 0.91}, "electron_density_of_states_mass_mₑ": 0.58, "effective_density_of_conduction_states_at_300_K_per_cm3": 1.1e+19, "conduction_bottom_at": "Γ", "distance_to_the_next_conduction_band_eV": 1.49, "hole_mass_mₑ": 4.2, "hole_masses_by_direction_mₑ": {"along b": 2.2, "at 2° from [101]": 4.1, "along [10−1]": "over 50"}, "hole_density_of_states_mass_mₑ": 6.4, "effective_density_of_valence_states_at_300_K_per_cm3": 4.1e+20, "valence_top_at": "zone-boundary point k = (0.5, 0, −0.5)", "distance_to_the_next_valence_band_eV": 0.0}, "structure": {"cell": {"a": 9.838, "b": 4.574, "c": 10.168, "beta": 105.54}, "sites": [["Cs", "2e", 0.2034, 0.25, 0.2364], ["K", "2e", 0.6647, 0.25, 0.1398], ["Ag", "2e", 0.0817, 0.25, 0.5935], ["Br", "2e", 0.0967, 0.25, 0.8588], ["Br", "2e", 0.5439, 0.25, 0.8144], ["Br", "2e", 0.7945, 0.25, 0.4732]], "relaxed_in": "r²SCAN+rVV10", "starting_structure": "a calculated one from the Alexandria database"}, "ground_state": {"method": "r²SCAN+rVV10", "program": "dft", "energy_above_hull_meV_per_atom": 39, "magnetic_order": "none"}, "notes_on_the_results": {"notes": ["The valence band comes within 0.02 eV of its top at Γ too.", "Holes, whose edge lies at the zone-boundary point k = (0.5, 0, −0.5): 2.22 mₑ along b, 4.08 at 2° from [101] and 52 along [10−1], with a harmonic mean of 4.20. Their band comes within 0.02 eV of that edge at Γ, where the gap counts as direct. Their density-of-states mass, with all bands and valleys, is 6.44 mₑ. At the edge's own wavevector, the next band lies 0.05 eV lower. Among the states within 0.1 eV of the edge, that vertical distance falls to zero."]}, "run_times": {"this_property": ["r²SCAN+rVV10 single point with band energies, 5 runs (12 atoms, 30 k-points): from 8 s (bands at 42 k-points) to 32 s (bands at 320 k-points) on 16 vCPUs (Intel Xeon), summing to 86 s.", "BoltzTraP2, band interpolation and Boltzmann transport (12 atoms, 11 bands, 357 irreducible k-points): 4 s on 4 vCPUs (Intel Xeon).", "Together these used 23 vCPU-minutes."]}}